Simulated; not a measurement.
{"formula": "NiPd5Pt2", "space_group": "I4/mmm", "property": "band gap", "method": {"name": "HSE06, without phonons or spin–orbit coupling", "program": "dft", "known_error": "In our tests HSE06 closed several narrow gaps, of up to 0.3 eV, and an optical one of 0.75 eV. A zero can also be false where the real crystal has a lower symmetry."}, "notes": ["The remaining notes are on the crystal's structure and ground state.", "r²SCAN can give a metal moments that are too large, or that the real one lacks, and can choose the wrong order."], "caution": "The crystal's structure or ground state is in some doubt; see the notes after the results.", "structure": {"cell": {"a": 3.873, "c": 15.601}, "sites": [["Ni", "2a", 0, 0, 0], ["Pd", "2b", 0, 0, 0.5], ["Pd", "8g", 0, 0.5, 0.1207], ["Pt", "4e", 0, 0, 0.2513]], "relaxed_in": "r²SCAN", "starting_structure": "a calculated one from the Alexandria database"}, "values": {"band_gap_eV": 0.0}, "ground_state": {"method": "r²SCAN", "program": "dft", "energy_above_hull_meV_per_atom": 44, "band_gap_eV": 0.0, "band_gap_with_spin_orbit_eV": 0.0, "magnetic_order": "ferromagnetic"}, "notes_on_the_results": {"notes": ["Neither spin has a gap at the Fermi level in HSE06.", "The remaining notes are on the crystal's structure and ground state.", "A distortion to a lower symmetry strains the crystal by up to 0.2% and shifts atoms by up to 0.01 Å, which is averaged out in the structure that is given."]}, "run_times": {"this_property": ["HSE06 single point with band energies (8 atoms, 147 k-points, bands at 17 k-points, spin-polarised): 2.9 min on 16 vCPUs (AMD EPYC).", "HSE06 single point (8 atoms, 147 k-points, spin-polarised): 93 s on 16 vCPUs (AMD EPYC).", "Together these used 71 vCPU-minutes."]}}